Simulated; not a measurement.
{"formula": "Sc8CTe3S3", "space_group": "R-3m", "property": "Bader charges", "method": {"name": "r²SCAN, with Bader's analysis of the density", "program": "our DFT code", "known_error": "In our tests on over 100 crystals, our DFT code's and VASP's mean charges of an element differed by 0.01 e in the median, and by about 0.3 e at most, in perchlorates, where our DFT code's match a calculation with all the electrons."}, "notes": ["Sites are numbered by element in the order of the structure's list, and are given only where an element's atoms differ by 0.05 e or more.", "A Bader charge is not an oxidation state: in a salt it's usually smaller, and in an alloy it also counts how the atoms share the space.", "Our own script averages the atoms' charges, and gives any maximum of the density on a bond between two like atoms of a non-metal or metalloid to those atoms.", "Electrons between the atoms, as in an electride, count as an atom's unless the density has a maximum there.", "The values leave out spin–orbit coupling."], "structure": {"cell": {"a": 7.544, "c": 19.859}, "sites": [["Sc", "6c", 0, 0, 0.269], ["Sc", "18h", 0.1478, 0.8522, 0.0619], ["C", "3a", 0, 0, 0], ["Te", "9d", 0.5, 0, 0.5], ["S", "9e", 0.5, 0, 0]], "relaxed_in": "r²SCAN", "starting_structure": "a calculated one from the Alexandria database"}, "values": {"mean_charges_e": {"Sc": 1.53, "C": -2.49, "Te": -1.44, "S": -1.82}, "charges_of_unlike_sites_e": {"Sc1": 1.59, "Sc2": 1.52}, "mean_basin_volumes_Å3": {"Sc": 12.7, "C": 19.4, "Te": 39.6, "S": 28.7}}, "ground_state": {"method": "r²SCAN", "program": "our DFT code", "energy_above_hull_meV_per_atom": 84, "magnetic_order": "none"}, "run_times": {"this_property": ["Our DFT code, r²SCAN single point with Bader charges (15 atoms, 320 k-points): 8 s on 16 vCPUs (AMD EPYC)."]}}